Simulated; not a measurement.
{"material": "amorphous Ta₇₅Ba₁₃Ge₁₂ oxide", "nominal_atomic_percent": {"Ba": 4.01, "Ge": 3.7, "O": 69.18, "Ta": 23.11}, "how_its_cells_were_made": "The learned potential PET-MAD-S 1.6 cooled 6 melts of about 101 atoms (starting temperature 4200 to 4500 K) at 93 to 98 K/ps, with its pressure corrected to DFT's, to 45% of their starting temperature, and then to 300 K in a few ps. VASP, in r²SCAN+rVV10 without spin, then relaxed each glass's atoms and volume at 0 K. Springs kept the hot anions from pairing. So fast a quench leaves more disorder than a real glass has, and the composition may really crystallise or unmix.", "cell": "Number 6 of 6. One cell's values scatter about the glass's.", "atoms_in_the_cell": {"Ba": 4, "Ge": 3, "O": 70, "Ta": 24}, "structure": {"method": "A learned potential's quench, last relaxed in r²SCAN+rVV10 by our DFT code.", "cubic_cell_side_angstrom": 11.228, "positions_angstrom": {"Ba": [[1.18, 9.76, 8.62], [3.88, 6.0, 2.64], [9.95, 10.85, 4.11], [2.2, 2.84, 6.24]], "Ge": [[9.63, 9.2, 11.13], [4.71, 0.65, 6.05], [7.11, 4.03, 2.49]], "O": [[10.05, 10.86, 0.24], [3.69, 8.67, 4.69], [6.34, 10.33, 3.46], [9.87, 9.07, 9.39], [0.68, 2.95, 8.53], [2.7, 8.32, 1.64], [1.53, 2.27, 0.98], [1.53, 1.08, 9.92], [8.67, 3.91, 9.48], [9.54, 1.36, 7.62], [6.83, 5.58, 11.18], [9.75, 6.03, 0.08], [5.95, 10.78, 6.61], [4.15, 6.13, 11.1], [1.01, 4.44, 10.54], [5.64, 4.07, 1.53], [1.14, 6.15, 1.31], [7.53, 0.69, 10.9], [8.08, 8.84, 0.54], [10.18, 1.95, 10.5], [7.85, 0.75, 5.18], [9.97, 5.94, 5.05], [1.67, 9.21, 6.06], [3.07, 0.2, 5.61], [11.02, 8.29, 0.57], [1.68, 7.31, 9.95], [10.0, 4.21, 7.18], [8.07, 5.52, 2.63], [0.86, 9.47, 3.41], [5.64, 4.75, 9.09], [3.3, 10.67, 2.81], [3.7, 0.66, 0.23], [3.44, 3.68, 0.12], [9.15, 10.1, 6.62], [1.65, 6.88, 3.75], [5.56, 2.53, 10.23], [5.87, 4.68, 3.93], [0.9, 1.47, 4.11], [10.63, 3.97, 3.02], [5.2, 1.49, 4.61], [4.34, 1.67, 7.4], [6.9, 1.92, 7.71], [0.8, 4.9, 5.66], [1.42, 10.55, 0.79], [5.29, 10.99, 9.46], [3.23, 9.25, 10.43], [8.28, 0.43, 2.28], [7.57, 10.31, 8.53], [5.84, 1.34, 1.74], [3.33, 3.39, 8.76], [8.15, 3.21, 1.12], [8.2, 7.05, 9.01], [10.59, 1.49, 1.84], [1.89, 4.1, 3.39], [5.41, 10.03, 0.88], [7.52, 2.74, 3.57], [3.9, 9.18, 7.49], [6.86, 4.36, 6.87], [6.83, 8.32, 7.25], [8.4, 8.58, 3.28], [3.62, 6.79, 8.14], [7.32, 6.6, 5.14], [9.88, 7.59, 6.89], [10.52, 6.94, 2.96], [10.82, 5.98, 8.89], [5.91, 7.65, 2.33], [4.28, 6.49, 5.59], [4.52, 4.04, 6.38], [1.38, 6.9, 6.96], [5.47, 8.19, 9.6]], "Ta": [[7.89, 0.43, 7.02], [5.67, 9.52, 8.29], [0.92, 7.95, 2.18], [5.17, 4.39, 10.93], [0.45, 0.8, 0.25], [3.7, 7.45, 9.87], [3.05, 7.72, 6.45], [3.41, 10.15, 0.96], [8.66, 6.79, 3.83], [2.16, 2.99, 10.08], [5.49, 3.28, 7.84], [10.04, 2.91, 8.54], [5.59, 0.81, 11.03], [0.77, 2.68, 2.75], [2.49, 10.0, 4.45], [8.61, 8.65, 7.85], [0.39, 6.17, 10.75], [5.87, 5.37, 5.62], [0.37, 5.44, 3.9], [6.81, 9.13, 2.06], [6.63, 1.03, 3.41], [8.33, 5.63, 10.16], [10.89, 5.97, 6.98], [8.8, 1.53, 0.77]]}}, "density": {"method": "The volume that VASP's r²SCAN+rVV10 gave after the learned potential's quench.", "known_error": "It was 4% from the measured density (root mean square) in 45 oxide glasses and dense films.", "g_per_cm3": 7.31}, "thermal_conductivity": {"method": "Calculated by the harmonic theory of Allen and Feldman, in r²SCAN+rVV10 without spin, by our plane-wave PAW DFT code. That relaxed the cell's atoms again at its volume, to 0.003 eV/Å, and found its force constants by perturbation theory, at 500 eV and Γ. They were interpolated to 4×4×4 wavevectors, with the long-ranged forces of the Born charges. A mode's diffusivity sums its couplings to the others by the heat flux, and we gave that sum's delta function a Gaussian's standard deviation of 1.1 meV, which is four spacings of the lower half of the modes. The modes have Bose–Einstein statistics, and the structure is frozen at every temperature. Anharmonicity, the long free paths of sound waves, any electrons' heat and a film's interfaces are left out.", "known_error": "It usually reads low, and it failed its check on films. For about 55 bulk oxide glasses at room temperature, it gave a median 0.8 of the measured value, and 0.65 to 1.1 for eight in ten. About a quarter of those were measured as diffusivities, which we multiplied by our own heat capacities. For 19 oxide and nitride films the median was 0.8 too, but that range was 0.5 to 1.6, and it predicted the changes between one laboratory's films no better than assuming none. In–Zn and In–Ga–Zn oxides read 0.45 to 0.75, and no oxide of Hf or Zr could be checked. Other temperatures are nearly unchecked, and the cold values can be much lower still, as Si₃N₄'s was at 100 K.", "at_300_k_w_per_m_k": 0.638, "along_x_y_and_z_at_300_k_w_per_m_k": [0.639, 0.652, 0.624], "by_temperature_w_per_m_k": {"100 K": 0.341, "150 K": 0.451, "200 K": 0.533, "250 K": 0.593, "300 K": 0.638, "400 K": 0.698, "500 K": 0.733, "600 K": 0.754}}, "dielectric_response": {"method": "Perturbation theory in r²SCAN+rVV10 by our DFT code, on a shifted 2×2×2 mesh, with the ions' part from the harmonic modes at Γ. One soft mode can dominate that part in a cell.", "known_error": "These weren't themselves checked against measurements. In 356 oxide cells both constants were a median 2% above those of a method in VASP, whose static constant erred by about 25% against measured oxides. That one was 1.6 to 1.8 times too high for five of nine films with much La or Zr, and only 0.4 to 0.6 of the four highest measured constants, those of Nb₂O₅, SrTa₂O₆, LaLuO₃ and a bismuth borate.", "electronic_dielectric_constant": 4.13, "static_dielectric_constant": 18.5, "mean_born_charges_e": {"Ba": 2.91, "Ge": 4.1, "O": -2.4, "Ta": 6.01}}, "run_times": ["r²SCAN+rVV10 relaxation, perturbation theory with a field and Allen–Feldman sums in our DFT code (101 atoms): 513 s on 16 vCPUs (AMD EPYC)."]}